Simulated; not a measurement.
{"formula": "Ba2As2Te5", "space_group": "P2_1", "property": "electric field gradients and quadrupole couplings", "method": {"name": "r²SCAN+rVV10", "program": "dft", "known_error": "In our tests on 74 crystals, 83 quadrupole couplings of various elements lay typically 10% from the measured ones, and within 25% four times in five, though small ones can be far off."}, "notes": ["The gradients are for atoms at rest. Vzz is the tensor's principal value of largest size. A coupling is the size of eQVzz/h, for the isotope's tabulated quadrupole moment Q (Stone, IAEA, INDC(NDS)-0833, 2021). A site's number counts its element's sites in the structure's order.", "Spin–orbit coupling is left out, which can move the gradients at and beside Te. In our tests it moved some heavy elements' by next to nothing, and Bi's in Bi₂Se₃ by over half."], "caution": "The crystal's structure or ground state is in some doubt; see the notes after the results.", "structure": {"cell": {"a": 9.91, "b": 13.246, "c": 10.715, "beta": 117.32}, "sites": [["Ba", "2a", 0.0798, 0, 0.1427], ["Ba", "2a", 0.1772, 0.3447, 0.3442], ["Ba", "2a", 0.3266, 0.8429, 0.6456], ["Ba", "2a", 0.4158, 0.4924, 0.8421], ["As", "2a", 0.0375, 0.5694, 0.5067], ["As", "2a", 0.212, 0.2694, 1.0005], ["As", "2a", 0.2245, 0.1498, 0.7455], ["As", "2a", 0.3901, 0.6938, 0.2596], ["Te", "2a", 0.0573, 0.3831, 0.6121], ["Te", "2a", 0.0633, 0.75, 0.0242], ["Te", "2a", 0.1126, 0.6684, 0.7392], ["Te", "2a", 0.2016, 0.9782, 0.8623], ["Te", "2a", 0.2725, 0.5958, 0.4633], ["Te", "2a", 0.2999, 0.4516, 0.1067], ["Te", "2a", 0.332, 0.1079, 0.5641], ["Te", "2a", 0.3772, 0.1716, 0.237], ["Te", "2a", 0.4388, 0.8742, 0.3719], ["Te", "2a", 0.4974, 0.7214, 0.0693]], "relaxed_in": "r²SCAN+rVV10", "starting_structure": "a guess, made by putting other elements into another crystal's structure, and relaxing or resizing it with learned potentials"}, "values": {"sites": {"Ba1": {"Vzz_1e21_V_per_m2": 5.2, "asymmetry": 0.45, "isotope": "137Ba", "quadrupole_coupling_size_MHz": 29.7, "highest_NQR_line_MHz": 15.3}, "Ba2": {"Vzz_1e21_V_per_m2": -4.04, "asymmetry": 0.49, "isotope": "137Ba", "quadrupole_coupling_size_MHz": 23.1, "highest_NQR_line_MHz": 12.0}, "Ba3": {"Vzz_1e21_V_per_m2": -3.24, "asymmetry": 0.75, "isotope": "137Ba", "quadrupole_coupling_size_MHz": 18.5, "highest_NQR_line_MHz": 10.1}, "Ba4": {"Vzz_1e21_V_per_m2": -2.56, "asymmetry": 0.65, "isotope": "137Ba", "quadrupole_coupling_size_MHz": 14.6, "highest_NQR_line_MHz": 7.8}, "As1": {"Vzz_1e21_V_per_m2": -9.63, "asymmetry": 0.45, "Vzz_axis": "at 44° to its shortest bond (to Te)", "isotope": "75As", "quadrupole_coupling_size_MHz": 72.4, "highest_NQR_line_MHz": 37.4}, "As2": {"Vzz_1e21_V_per_m2": -9.49, "asymmetry": 0.41, "Vzz_axis": "at 70° to its shortest bond (to Te)", "isotope": "75As", "quadrupole_coupling_size_MHz": 71.4, "highest_NQR_line_MHz": 36.7}, "As3": {"Vzz_1e21_V_per_m2": -9.58, "asymmetry": 0.74, "Vzz_axis": "at 52° to its shortest bond (to Te)", "isotope": "75As", "quadrupole_coupling_size_MHz": 72.0, "highest_NQR_line_MHz": 39.2}, "As4": {"Vzz_1e21_V_per_m2": -10.7, "asymmetry": 0.36, "Vzz_axis": "at 21° to its shortest bond (to Te)", "isotope": "75As", "quadrupole_coupling_size_MHz": 80.2, "highest_NQR_line_MHz": 40.9}, "Te1": {"Vzz_1e21_V_per_m2": 63.4, "asymmetry": 0.11}, "Te2": {"Vzz_1e21_V_per_m2": 58.0, "asymmetry": 0.29}, "Te3": {"Vzz_1e21_V_per_m2": 66.4, "asymmetry": 0.06}, "Te4": {"Vzz_1e21_V_per_m2": 61.5, "asymmetry": 0.06}, "Te5": {"Vzz_1e21_V_per_m2": 62.5, "asymmetry": 0.15}, "Te6": {"Vzz_1e21_V_per_m2": 65.2, "asymmetry": 0.06}, "Te7": {"Vzz_1e21_V_per_m2": -54.4, "asymmetry": 0.42}, "Te8": {"Vzz_1e21_V_per_m2": 64.2, "asymmetry": 0.13}, "Te9": {"Vzz_1e21_V_per_m2": 63.4, "asymmetry": 0.06}, "Te10": {"Vzz_1e21_V_per_m2": -54.7, "asymmetry": 0.39}}}, "ground_state": {"method": "r²SCAN+rVV10", "program": "dft", "energy_above_hull_meV_per_atom": 6, "magnetic_order": "none"}, "notes_on_the_results": {"notes": ["By Löwdin's projections, As1's p orbital along the axis of Vzz holds 1.15 electrons, and the two across it 1.00 each on average; As3's p orbital along the axis of Vzz holds 1.13 electrons, and the two across it 0.96 each on average; As4's p orbital along the axis of Vzz holds 1.09 electrons, and the two across it 0.97 each on average. These counts move charge from anions to cations, so they compare only between sites with like neighbours, and to about 0.03 electron. In our tests an imbalance of under 0.2 electron followed the gradient poorly.", "The remaining notes are on the crystal's structure and ground state.", "The ground state's band edges weren't searched for again with spin–orbit coupling, so its gap with that may be too wide.", "In r²SCAN+rVV10, a gap as narrow as this crystal's is often half the real one, or less."]}, "run_times": {"this_property": ["r²SCAN+rVV10 single point with electric field gradients (36 atoms, 45 k-points): 2.9 min on 16 vCPUs (Intel Xeon).", "r²SCAN+rVV10 single point (36 atoms, 45 k-points): 97 s on 16 vCPUs (AMD EPYC).", "Together these used 73 vCPU-minutes."]}}